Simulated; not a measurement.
{"formula": "Cd4Al6MoO16", "space_group": "I-43m", "property": "band gap", "method": {"name": "HSE06, without phonons or spin–orbit coupling, but for the values that name the coupling", "program": "dft"}, "values": {"band_gap_eV": 4.75, "gap_type": "indirect", "valence_top_at": "N", "conduction_bottom_at": "Γ", "least_direct_gap_eV": 4.89, "least_direct_gap_at": "Γ", "band_gap_with_spin_orbit_eV": 4.75}, "structure": {"cell": {"a": 9.209}, "sites": [["Cd", "8c", 0.2504, 0.2504, 0.2504], ["Al", "12d", 0.25, 0.5, 0], ["Mo", "2a", 0, 0, 0], ["O", "8c", 0.1105, 0.1105, 0.1105], ["O", "24g", 0.1444, 0.1444, 0.5658]], "relaxed_in": "r²SCAN", "starting_structure": "a calculated one from the Materials Cloud three-dimensional crystals database, as copied in the data set Massive Atomic Diversity"}, "ground_state": {"method": "r²SCAN", "program": "dft", "energy_above_hull_meV_per_atom": 39, "band_gap_eV": 3.65, "magnetic_order": "none"}, "notes_on_the_results": {"notes": ["Spin–orbit coupling doesn't change the gap in r²SCAN on this structure, and so is taken not to change HSE06's."], "on_the_method": {"known_error": "In our tests on 35 oxides of early transition metals to which it gave over 4 eV, HSE06's gap was always wider than the measured one, mostly an edge of absorption, by 1.0 eV on average."}}, "run_times": {"this_property": ["HSE06 single point with band energies (27 atoms, 3×3×3 k-mesh, bands at 3 k-points): 52 s on 16 vCPUs (AMD EPYC).", "r²SCAN+SOC single point with band energies (27 atoms, 3×3×3 k-mesh, with a search for the band edges over many further k-points): 54 s on 16 vCPUs (AMD EPYC).", "Together these used 28 vCPU-minutes.", "Of these, the runs added for a study of the band edges with spin–orbit coupling (methods run: r²SCAN+SOC) used 14 vCPU-minutes.", "A calculation may also rest on runs that weren't added for it."]}}